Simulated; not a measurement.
{"formula": "ZnAl", "space_group": "R-3m", "property": "Bader charges", "method": {"name": "r²SCAN, with Bader's analysis of the density", "program": "our DFT code", "known_error": "In our tests on over 100 crystals, our DFT code's and VASP's mean charges of an element differed by 0.01 e in the median, and by about 0.3 e at most, in perchlorates, where our DFT code's match a calculation with all the electrons."}, "notes": ["A Bader charge is not an oxidation state: in a salt it's usually smaller, and in an alloy it also counts how the atoms share the space.", "Our own script averages the atoms' charges, and gives any maximum of the density on a bond between two like atoms of a non-metal or metalloid to those atoms.", "Electrons between the atoms, as in an electride, count as an atom's unless the density has a maximum there."], "caution": "The crystal's structure or ground state is in some doubt; see the notes after the results.", "structure": {"cell": {"a": 2.806, "c": 26.819}, "sites": [["Zn", "6c", 0, 0, 0.1263], ["Al", "6c", 0, 0, 0.3762]], "relaxed_in": "r²SCAN", "starting_structure": "a calculated one from the Alexandria database"}, "values": {"mean_charges_e": {"Zn": -0.19, "Al": 0.19}, "mean_basin_volumes_Å3": {"Zn": 15.6, "Al": 14.9}}, "ground_state": {"method": "r²SCAN", "program": "our DFT code", "energy_above_hull_meV_per_atom": 24, "magnetic_order": "none"}, "notes_on_the_results": {"notes": ["The remaining notes are on the crystal's structure and ground state.", "Learned potentials relaxed some other structures of this formula and put them higher, and DFT didn't calculate them, so one may still be lower."]}, "run_times": {"this_property": ["Our DFT code, r²SCAN single point with Bader charges (4 atoms, 3,456 k-points): 13 s on 4 vCPUs (AMD EPYC)."]}}